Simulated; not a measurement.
{"film": "ZrSi2", "face": "ZrSi₂(021)", "precursor": "ZrCl4", "co_reactants": ["SiCl4", "H2"], "about": "A calculated cycle of thermal atomic layer deposition (ALD), in growth on one face of the film itself, so it says nothing of nucleation on another material. Its values are calculated, and use a measurement only where they say so. The precursor and the process may never have been tried, and volatility wasn't calculated. * marks an adsorbed species, (g) a gas and (s) a solid. Formulas show which atoms are joined, and no multiple bonds.", "caveat": "In rev-vdW-DF2's tests of this slab with Cl, CO and an adatom, a finer k-mesh than the energies' moved an energy of adsorption by up to 0.02 eV (1.3%), a wider cell (where the site was the same) by 0.03 eV (2.3%), and more held layers by 0.10 eV (7.1%), where the percentages are of those energies' mean size. By rev-vdW-DF2's static energies this ending would take up more Si even at the film's Si-poor limit, so a lone fragment here binds to a face that would probably be partly covered.", "series": ["Thermal ALD on ZrSi₂(021) with SiCl4 and then H2, in which the metal's precursor changes", "Thermal ALD on ZrSi₂(021) from ZrCl4, in which the co-reactant changes", "Thermal ALD from ZrCl4 and SiCl4 and then H2, in which the film or its face changes"], "conditions": "ZrCl4 at 10 Pa for 2 s, then SiCl4 at 100 Pa for 10 s, then H2 at 100 Pa for 10 s, each followed by 5 s in vacuum.", "method": {"slab": "The slab was cut from the crystal at rev-vdW-DF2's lattice (a = 3.698, b = 14.789, c = 3.674 Å), and is 8.9 Å thick, with its lowest 56% of atoms held and Si outermost. In rev-vdW-DF2 it had the lowest surface energy, by only 2.8%, of 36 endings of 9 low-index faces that aren't polar, each in its smallest cell, at chemical potentials midway between those of the film's equilibria with its two neighbouring solids.", "dft": "Plane-wave PAW DFT in our DFT code. Each adsorbed fragment and each step was calculated alone on a slab about 11 to 14 Å wide. Learned potentials proposed poses and paths, and rev-vdW-DF2 gave the structures and the adsorbates' harmonic vibrations. r²SCAN+rVV10, optB88-vdW and RPBE are single points on those. optB88-vdW is close kin to rev-vdW-DF2, so their agreement shows little. RPBE has no dispersion, and can leave a molecule unbound on those structures, which acts as a false barrier to its landing, so its kinetics means little for bulky precursors.", "network": "The steps were listed by rule: the loss of each ligand, the scissions of small fragments, chosen transfers of H and of ligands, and the ways to volatile products. A step outside that list may be faster. A metal complex or silane that any of our cycles doses is taken only in the pose in which it lands, even where a step makes it on the face. Some have a form that is lower by 0.2 to about 2 eV, so such a step can be far too slow.", "rates": "Harmonic transition-state theory, on the adsorbates' own modes less a saddle's lowest, with those under 50 cm⁻¹ raised to that, and ideal gases with their full entropy. There's no tunnelling, and equivalent paths count once. Diffusion and a molecule's landing in its adsorbed state are assumed to have no barrier. An atom joins or leaves a solid, with no barrier, as a bare adatom. On a flat face a lone one usually lies well above the solid, so the last ligand may leave more easily at a real step or island. A metal atom can also do so with one of the face's O, as at a kink, and in a further run with one halogen. Either can give etching, which may or may not be real. Where DFT's layers of a compound film's own elements, or of Al or Zn, gather into islands, atoms also pass straight between those and the solids, which can speed etching as well as growth, though a step's values are a lone adatom's. Other atoms first have to leave theirs.", "simulation": "Our own mean-field rate equations, with 15 sites a nm² and nothing fitted to measurements, ran from the clean face for up to 100 cycles. Residues can go on building up for thousands, so even a growth that isn't marked as still changing may later fall, or stop. By-products never return, one with a metal, Si or B but no C or H leaves no faster than its vapour pressure in that functional allows (where it isn't also a reactant, and the calculated solids and 100 Pa of O2 can make it up; RPBE's is often many powers of ten above the others', and can give false etching), and the face keeps its structure. In a cycle, residues stay on top and block the face, and a solid that their chemical potentials favour is only noted. The precursor was also run by itself, on the steps that all its cycles on this face share, and once more with its metal's carbides, nitrides, oxides and phosphides free to grow and one atomic layer of the film within reach. Any carbon of its own can also become graphite, with no barrier, in a third such run, and in no other. In those three its own O, and its N except on a nitride, are crowded as its other fragments are. No other solid has a surface of its own, so the model can miss the growth of an oxide that ends a real window. The cycles ended sooner only where they repeated exactly, or were very slow to integrate. Any others are marked as still changing if their deposit varied by over 5% plus 0.005 atoms a nm² in the last 30, unless they swing. A swing's mean can depend on the time steps. The metal and each calculated compound of the film's two elements can grow, with no barrier to nucleation or to mixing, though a bare metal atom reaches a compound only through its pure solid, and one atomic layer of the earlier film can react in each cycle, or in the whole of a reactant's run by itself. Many windows rest on that depth. Si or B that nothing takes up stays adsorbed, so its dose limits itself by assumption. Bare foreign adatoms that are under 1e-20 a site name no solid, unless the face also holds islands of them, or bare carbon chains.", "crowding": "A fragment's binding weakens as in DFT's layers of it, or of one with the same two or more atoms other than H, and steeply beyond the densest, which a small cell can make too sharp for a large ligand. Any other, and NH3, is raised by the layer's spreading pressure times its van der Waals footprint, and if it's volatile by at most its binding. Any attraction in DFT's layers is left out, unless single atoms gather into islands. A gas with a calculated vapour pressure counts as volatile above 1e-4 Pa, a sharp switch that can itself start or stop the growth. Only this cycle's own layers lend their curves, so another cycle on this face may crowd the same fragment differently. A molecule that may lie on top of the layer takes almost no room, so one that evaporates slowly can pile up past a layer. A metal complex's saddle is raised as its reactants are, and any other by the mean of its two sides. There are no hydrogen bonds between unlike species, so NH3 and H2O are hindered too much. In 5678 of our rev-vdW-DF2 calculations of a fragment or a saddle in a layer of another, made after this rule was chosen, the mean rise was 0.52 eV, and 0.80 eV by this rule, whose mean error was 0.50 eV (77% of the rises' mean size). 40% of those layers were of O, CO, Cl or F, and 75% on pure metals. A full layer can jam, since a step's products need their whole size in it, which can give a false lack of growth. Growth can be very sensitive to those sizes: making one residue 7% smaller cut one cycle's a hundredfold, and giving fragments that differ only in H their own sizes, in place of one, moved some onsets by over 200 K, in several functionals alike. The model also assumes that H crowds only H, that bare metal atoms crowd only each other, that a co-reactant's own O, N, halogen, Si, B, Al or Zn species crowd only each other (but for O beside a halide or oxide precursor), and that all the rest crowd each other. In DFT's layers those groups do crowd each other. The assumption stands in for a real layer's defects and for reactions on top of it, so the groups' amounts can add up to more than a real face holds. One further run has a single group."}, "checks_against_measurements": ["This model missed our pass mark against published processes (70% of each outcome right, and temperatures within 50 K, better than guessing their median and 75% in order). So did an earlier version, whose cases guided its changes. It ran at its own doses, on flat faces, and is fitted to no case, but wasn't built blind to any. Growth counted, self-limited or not, at any temperature that the paper tried, unless one foreign solid stayed favoured. The figures are rev-vdW-DF2's. Its new cases are too few for a pass. Of 6 processes that grew the metal, it grew it in 3, but all of those are just old cases with one more dose. In 6 that grew an oxide or a nitride, it grew no metal, but nothing else either. For 7 precursors, its temperatures of decomposition were a mean 219 K from the published ones (42% of the absolute temperature; +162 K with its sign), or 120 K (23%; +40 K) if their carbon can become graphite, against 85 K for guessing their median. Many of the published ones are only upper bounds, and one is disputed. On the old cases, which are no test of the changes, it grew the metal in 19 of the 24 that did (RPBE in 4, and rev-vdW-DF2 in 2 if every adsorbate crowds every other), and wrongly in 3 of the 11 that didn't. It was off by 78 K (16%; +58 K) in 18 lowest reported temperatures of growth, against 47 K for guessing, and by 267 K (50%; +255 K) in 8 of decomposition, or 126 K (24%; +37 K) with graphite, against 86 K. Temperatures outside 50 to 650 °C count as those ends, and without graphite 9 of the 15 precursors didn't decompose below 650 °C. Most of the processes that grew the metal burn the ligands of Ru, Rh or Ir, and none confirms the model's growth from a chloride, or of a silicide or an aluminide.", "The model also missed our pass mark on published processes for Co, Cu, Ni, Pt, W and four nitrides, with no silicide or aluminide among them. They were listed beforehand, but the model was then changed after runs on closely related cycles, and a few weren't calculated. In rev-vdW-DF2 it grew the metal in 13 of 15 that did (7 if every adsorbate crowds every other, and 4 in RPBE), though two of those were only a Cu precursor's own decomposition. The count stayed at 13 until more of nitrogen's steps were added, which made it 14, but that came after these results had been seen, so the gain is no test. It grew the metal in just 2 of 12 more that had been set aside as poorer tests. It grew a conducting nitride in 2 of 10 that did, and only from 450 °C. Of 28 that gave an oxide, another nitride or nothing, it wrongly grew the conductor in 11 (4 with that crowding), and nothing in 14. With O₂ or O₃ as the only co-reactant, all 12 processes of Co, Cu, Ni and W really gave oxides, but it gave the metal in 7. It was off by a mean 122 K (23% of the absolute temperature; +89 K with its sign) in 11 lowest reported temperatures of growth, most of all on the nitrides, against 79 K for guessing their median. In 11 temperatures of decomposition, many only bounds and none on Cu or Ni, it was off by 264 K (51%; +264 K), or 135 K (26%; +84 K) with graphite, against 66 K. Those figures count as 650 °C the 2 that didn't grow below that, and the 7 that didn't decompose (1 with graphite).", "Against the tabulated enthalpies of 26 whole reactions of 12 precursors (halides, carbonyls and RuO₄), for each molecule of precursor, the mean absolute error was 1.57 eV (47% of the mean size) in rev-vdW-DF2, 1.59 (47%) in r²SCAN+rVV10, 1.94 (57%) in optB88-vdW and 1.76 (52%) in RPBE. Every one was too far uphill in every method, so the methods' spread doesn't show this error. VASP repeated three of them in all but RPBE, and was a further 0.05 to 0.36 eV uphill (2% to 13% of the error). In rev-vdW-DF2, 93 differences between them of over 0.3 eV (5.1 on average) were 15% off, and 95% had the right sign. So rev-vdW-DF2 missed our pass mark (0.5 eV and 15%). For 3 that burn two precursors' ligands, the mean absolute error was 5.53 eV (8.9% of the mean size) in rev-vdW-DF2, 4.46 (7.1%) in r²SCAN+rVV10, 5.67 (9.1%) in optB88-vdW and 4.88 (7.8%) in RPBE. So rev-vdW-DF2 missed our pass mark (the same).", "Against 15 barriers of small molecules on Ru, Rh, Ir and NiAl, derived from measurements (three are those of functionals that match molecular beams, one of them RPBE), the mean absolute error was 0.41 eV (46% of the mean size) in rev-vdW-DF2, 0.50 (55%) in r²SCAN+rVV10, 0.35 (39%) in optB88-vdW and 0.16 (18%) in RPBE. On average rev-vdW-DF2 put the 7 from the gas 0.56 eV (77%) too low, the 5 splittings on the surface 0.29 eV (31%) too low and the 3 recombinations 0.28 eV (22%) too high. In rev-vdW-DF2, 29 differences between them of over 0.2 eV (0.87 on average) were 58% off, and 86% had the right sign. So rev-vdW-DF2 missed our pass mark (0.2 eV and 25%, with differences under 50% off and 85% right in sign). RPBE met it. Trends between faces are barely tested. No measured case had a halogen, a precursor or a large ligand, or was on Mo or a silicide.", "Against 9 binding energies of H, O and small molecules on Ru, Rh and Ir, derived from measurements, the mean absolute error was 0.33 eV (29% of the mean size) in rev-vdW-DF2, 0.49 (43%) in r²SCAN+rVV10, 0.33 (29%) in optB88-vdW and 0.29 (25%) in RPBE. In rev-vdW-DF2, all of them were too strong. RPBE's error is mostly that of NH₃ and two alkanes, which it binds too weakly or not at all. In rev-vdW-DF2, 7 differences between them of over 0.2 eV (0.61 on average) were 25% off, and 100% had the right sign. So rev-vdW-DF2 missed our pass mark (0.2 eV and 25%, with differences under 50% off and 85% right in sign). Trends between faces are barely tested. No measured case had a halogen, a precursor or a large ligand, or was on Mo or a compound."], "this_network": {"fragments": 25, "steps": {"with a saddle": 32, "with no saddle on their lowest proposed path": 1, "dropped, since a fragment of theirs falls apart by itself": 1}, "layers": 7}, "how_steps_are_given": "Each functional's list is the reaction energy and the barrier (electronic, in eV), and log10 of the rate constant per second at 200, 300 and 400 °C. All are for the bare face, and count from reactants that lie apart, so crowding changes them. A rate is the constant times each reactant's coverage, and a landing's is for one site at its dose's pressure. The bonds and the prefactor are rev-vdW-DF2's, and the prefactor goes with the electronic barrier at 300 °C. The lists of fastest steps rank only scissions, chosen transfers and desorption, and not additions or most other reverse steps, which may be faster.", "cycle": {"simulation": "rev-vdW-DF2's at 450 °C", "outcome": "self-limited growth", "its last cycle's balance for each Zr atom, to two figures, without traces but with side reactions, which an endless supply of gas can make huge": "ZrCl4(g) + 2.6 SiCl4(g) + 6.6 H2(g) → ZrSi2(s) + 0.58 SiCl2(g) + 13 HCl(g)", "route": "One closed route along that cycle's net flows, for one unit of ZrSi2. Others run beside it, so its net reaction needn't be the balance.", "net": {"reaction": "ZrCl4(g) + 2 SiCl4(g) + 6 H2(g) → ZrSi2(s) + 12 HCl(g)", "electronic energy, and free energy at 200, 300 and 400 °C with each gas at 1 bar, in eV": {"rev-vdW-DF2": [9.38, 7.16, 6.69, 6.23], "r²SCAN+rVV10": [10.04, 7.83, 7.36, 6.9], "optB88-vdW": [10.17, 7.96, 7.49, 7.02], "RPBE": [9.1, 6.89, 6.42, 5.96]}, "agreement": "The functionals agree on the sign at 300 °C, where they differ by up to 1.07 eV, or 15% of its mean size."}, "doses": [{"dose": "ZrCl4", "sum": "ZrCl4(g) + Si* → ZrSi(s) + 4 Cl*", "steps": [{"step": "ZrCl4(g) → ZrCl4*", "rev-vdW-DF2": [-1.64, 0.0, 3.7, 3.7, 3.6], "r²SCAN+rVV10": [-1.64, 0.0, 3.7, 3.7, 3.6], "optB88-vdW": [-1.61, 0.0, 3.7, 3.7, 3.6], "RPBE": [0.02, 0.02, -1.9, -1.7, -1.4]}, {"step": "ZrCl4* → ZrCl3* + Cl*", "rev-vdW-DF2": [-0.67, 0.21, 11.1, 11.5, 11.8], "r²SCAN+rVV10": [-0.8, 0.05, 12.8, 12.9, 13.0], "optB88-vdW": [-0.62, 0.15, 11.8, 12.1, 12.3], "RPBE": [-0.74, 0.0, 13.0, 13.1, 13.1], "bonds_at_the_saddle": "Zr–Cl 3.19 Å", "log10_prefactor": 13.4}, {"step": "ZrCl3* → ZrCl2* + Cl*", "rev-vdW-DF2": [0.0, 0.9, 3.2, 4.9, 6.0], "r²SCAN+rVV10": [-0.05, 1.02, 1.9, 3.8, 5.1], "optB88-vdW": [0.07, 0.94, 2.7, 4.5, 5.7], "RPBE": [-0.04, 0.94, 2.7, 4.5, 5.7], "bonds_at_the_saddle": "Zr–Cl 3.36 Å", "log10_prefactor": 12.8}, {"step": "ZrCl2* → ZrCl* + Cl*", "rev-vdW-DF2": [0.06, 0.86, 3.7, 5.3, 6.4], "r²SCAN+rVV10": [0.02, 0.89, 3.4, 5.0, 6.2], "optB88-vdW": [0.09, 0.85, 3.8, 5.4, 6.5], "RPBE": [0.01, 0.6, 6.4, 7.5, 8.3], "bonds_at_the_saddle": "Zr–Cl 3.57 Å", "log10_prefactor": 12.8}, {"step": "ZrCl* → Zr* + Cl*", "rev-vdW-DF2": [0.65, 1.32, -1.9, 0.5, 2.3], "r²SCAN+rVV10": [0.66, 1.5, -3.7, -1.0, 1.0], "optB88-vdW": [0.72, 1.37, -2.4, 0.1, 1.9], "RPBE": [0.89, 1.64, -5.3, -2.2, -0.1], "bonds_at_the_saddle": "Zr–Cl 3.28 Å", "log10_prefactor": 12.2}, {"step": "Zr* → Zr(s)", "reaction_energy_eV": {"rev-vdW-DF2": 0.42, "r²SCAN+rVV10": 0.54, "optB88-vdW": 0.37, "RPBE": 0.44}}, {"step": "1/2 Zr(s) + Si* → 1/2 ZrSi2(s)", "times": "2", "reaction_energy_eV": {"rev-vdW-DF2": -0.78, "r²SCAN+rVV10": -0.8, "optB88-vdW": -0.73, "RPBE": -0.72}}, {"step": "ZrSi2(s) → ZrSi(s) + Si*", "reaction_energy_eV": {"rev-vdW-DF2": -0.1, "r²SCAN+rVV10": -0.19, "optB88-vdW": -0.13, "RPBE": -0.17}}]}, {"dose": "SiCl4", "sum": "ZrSi(s) + 2 SiCl4(g) → ZrSi2(s) + 8 Cl* + Si*", "steps": [{"step": "SiCl4(g) → SiCl4*", "times": "2", "rev-vdW-DF2": [-0.36, 0.0, 4.8, 4.8, 4.7], "r²SCAN+rVV10": [-0.38, 0.0, 4.8, 4.8, 4.7], "optB88-vdW": [-0.47, 0.0, 4.8, 4.8, 4.7], "RPBE": [0.21, 0.21, -0.8, -0.1, 0.4]}, {"step": "SiCl4* → SiCl3* + Cl*", "times": "2", "note": "Its top is the highest of several saddles.", "rev-vdW-DF2": [-1.69, 0.3, 9.2, 9.7, 10.1], "r²SCAN+rVV10": [-1.77, 0.36, 8.5, 9.2, 9.6], "optB88-vdW": [-1.61, 0.33, 8.9, 9.5, 9.9], "RPBE": [-1.07, 0.73, 4.6, 5.9, 6.9], "bonds_at_the_saddle": "Si–Cl 2.12 Å", "log10_prefactor": 12.3}, {"step": "SiCl3* → SiCl2* + Cl*", "times": "2", "rev-vdW-DF2": [-0.67, 0.3, 9.2, 9.7, 10.1], "r²SCAN+rVV10": [-0.72, 0.5, 7.1, 8.0, 8.6], "optB88-vdW": [-0.58, 0.37, 8.4, 9.1, 9.6], "RPBE": [-0.63, 0.5, 7.1, 8.0, 8.6], "bonds_at_the_saddle": "Cl–Si 2.75 Å", "log10_prefactor": 12.4}, {"step": "SiCl2* → SiCl* + Cl*", "times": "2", "rev-vdW-DF2": [-0.87, 0.21, 10.0, 10.4, 10.7], "r²SCAN+rVV10": [-0.89, 0.34, 8.7, 9.3, 9.8], "optB88-vdW": [-0.77, 0.26, 9.5, 10.0, 10.3], "RPBE": [-0.78, 0.3, 9.1, 9.6, 10.0], "bonds_at_the_saddle": "Si–Cl 2.30 Å", "log10_prefactor": 12.3}, {"step": "SiCl* → Cl* + Si*", "times": "2", "rev-vdW-DF2": [-0.39, 0.64, 5.8, 7.0, 7.8], "r²SCAN+rVV10": [-0.43, 0.83, 3.8, 5.3, 6.4], "optB88-vdW": [-0.43, 0.59, 6.3, 7.4, 8.2], "RPBE": [-0.15, 0.93, 2.7, 4.4, 5.6], "bonds_at_the_saddle": "Si–Cl 2.58 Å", "log10_prefactor": 12.6}, {"step": "ZrSi(s) + Si* → ZrSi2(s)", "reaction_energy_eV": {"rev-vdW-DF2": 0.1, "r²SCAN+rVV10": 0.19, "optB88-vdW": 0.13, "RPBE": 0.17}}]}, {"dose": "H2", "sum": "6 H2(g) + 12 Cl* → 12 HCl(g)", "steps": [{"step": "H2(g) → H2*", "times": "6", "rev-vdW-DF2": [-0.14, 0.0, 4.8, 4.7, 4.7], "r²SCAN+rVV10": [-0.17, 0.0, 5.1, 5.0, 4.9], "optB88-vdW": [-0.11, 0.0, 4.4, 4.4, 4.5], "RPBE": [0.06, 0.06, 2.6, 2.9, 3.2]}, {"step": "H2* → 2 H*", "times": "6", "rev-vdW-DF2": [-0.97, 0.32, 10.5, 10.9, 11.2], "r²SCAN+rVV10": [-1.15, 0.31, 10.7, 11.1, 11.3], "optB88-vdW": [-0.96, 0.37, 10.1, 10.5, 10.9], "RPBE": [-0.93, 0.36, 10.1, 10.6, 10.9], "bonds_at_the_saddle": "H–H 1.20 Å", "log10_prefactor": 13.8}, {"step": "Cl* + H* → HCl*", "times": "12", "rev-vdW-DF2": [2.0, 2.05, -7.4, -3.5, -0.8], "r²SCAN+rVV10": [2.19, 2.24, -9.5, -5.3, -2.3], "optB88-vdW": [1.99, 2.03, -7.3, -3.4, -0.7], "RPBE": [1.85, 1.85, -5.8, -2.2, 0.3], "bonds_at_the_saddle": "Cl–H 1.30 Å", "log10_prefactor": 14.5}, {"step": "HCl* → HCl(g)", "times": "12", "rev-vdW-DF2": [0.23, 0.23, 12.6, 12.9, 13.1], "r²SCAN+rVV10": [0.24, 0.24, 12.5, 12.8, 13.0], "optB88-vdW": [0.25, 0.25, 12.5, 12.8, 13.0], "RPBE": [-0.18, 0.0, 13.0, 13.1, 13.1], "log10_prefactor": 15.0}]}]}, "competing_reactions": {"fastest_steps_of_each_reactant_and_ligand": {"ZrCl4*": [{"step": "ZrCl4* → ZrCl3* + Cl*", "values": "as above"}, {"step": "ZrCl4* + Si* → ZrCl3* + SiCl*", "rev-vdW-DF2": [-0.28, 0.65, 5.7, 6.9, 7.8], "r²SCAN+rVV10": [-0.37, 0.71, 5.1, 6.4, 7.3], "optB88-vdW": [-0.19, 0.7, 5.2, 6.5, 7.4], "RPBE": [-0.59, 0.57, 6.5, 7.6, 8.3], "bonds_at_the_saddle": "Zr–Cl 2.66 Å, Cl–Si 2.55 Å", "log10_prefactor": 12.6}, {"step": "ZrCl4* → ZrCl4(g)", "rev-vdW-DF2": [1.64, 1.64, 0.9, 3.8, 5.8], "r²SCAN+rVV10": [1.64, 1.64, 1.0, 3.8, 5.8], "optB88-vdW": [1.61, 1.61, 1.2, 4.0, 6.0], "RPBE": [-0.02, 0.0, 13.0, 13.1, 13.1], "log10_prefactor": 18.2}], "SiCl4*": [{"step": "SiCl4* → SiCl4(g)", "rev-vdW-DF2": [0.36, 0.36, 12.4, 12.9, 13.1], "r²SCAN+rVV10": [0.38, 0.38, 12.3, 12.8, 13.1], "optB88-vdW": [0.47, 0.47, 11.2, 11.9, 12.4], "RPBE": [-0.21, 0.0, 13.0, 13.1, 13.1], "log10_prefactor": 16.1}, {"step": "SiCl4* → SiCl3* + Cl*", "values": "as above"}], "H2*": [{"step": "H2* → H2(g)", "rev-vdW-DF2": [0.14, 0.14, 13.0, 13.1, 13.1], "r²SCAN+rVV10": [0.17, 0.17, 13.0, 13.1, 13.1], "optB88-vdW": [0.11, 0.11, 13.0, 13.1, 13.1], "RPBE": [-0.06, 0.0, 13.0, 13.1, 13.1], "log10_prefactor": 14.3}, {"step": "H2* → 2 H*", "values": "as above"}, {"step": "H2* + Cl* → HCl* + H*", "rev-vdW-DF2": [1.03, 1.34, -0.4, 2.0, 3.7], "r²SCAN+rVV10": [1.04, 1.4, -1.1, 1.4, 3.2], "optB88-vdW": [1.02, 1.33, -0.3, 2.1, 3.8], "RPBE": [0.92, 1.27, 0.3, 2.6, 4.2], "bonds_at_the_saddle": "H–H 0.87 Å, H–Cl 1.77 Å", "log10_prefactor": 13.8}]}, "the_precursor_alone": {"about": "One dose and purge of the precursor on the clean face at 400 °C, in rev-vdW-DF2's simulation.", "gases_given_off_less_taken_up_per_nm2": {"ZrCl4(g)": -0.57}, "left_on_each_nm2": {"Si*": 4.4, "Cl*": 2.3}, "one_of_its_routes": "ZrSi2(s) + ZrCl4(g) → 2 ZrSi(s) + 4 Cl*", "steps": [{"step": "ZrCl4(g) → ZrCl4*", "values": "as above"}, {"step": "ZrCl4* → ZrCl3* + Cl*", "values": "as above"}, {"step": "ZrCl3* → ZrCl2* + Cl*", "values": "as above"}, {"step": "ZrCl2* → ZrCl* + Cl*", "values": "as above"}, {"step": "ZrCl* → Zr* + Cl*", "values": "as above"}, {"step": "Zr* → Zr(s)", "values": "as above"}, {"step": "ZrSi2(s) → ZrSi(s) + Si*", "times": "2", "values": "as above"}, {"step": "1/2 Zr(s) + Si* → 1/2 ZrSi2(s)", "times": "2", "values": "as above"}]}, "by_thermodynamics": {"about": "Each reactant's most favourable overall reaction by itself or with the film, whatever its rate, among the calculated solids and this network's gases, by rev-vdW-DF2's free energy at 300 °C.", "ZrCl4": "none", "SiCl4": {"reaction": "ZrSi2(s) + SiCl4(g) → 3 Si(s) + ZrCl4(g)", "electronic energy, and free energy at 200, 300 and 400 °C with each gas at 1 bar, in eV": {"rev-vdW-DF2": [-0.61, -0.74, -0.77, -0.8], "r²SCAN+rVV10": [-0.61, -0.74, -0.77, -0.8], "optB88-vdW": [-0.98, -1.11, -1.14, -1.17], "RPBE": [-0.86, -0.99, -1.02, -1.05]}, "agreement": "The functionals agree on the sign at 300 °C, where they differ by up to 0.37 eV, or 40% of its mean size."}, "H2": "none"}, "decomposition_in_the_gas": {"method": "Single points in Gaussian bases in our DFT code, on PBE0-D3(BJ) structures, for the single steps that a search with the learned potential OrbMol-v2 found likeliest. Saddles have transition-state theory's rates, and bonds that break without one a ceiling, from rejoining at every collision. The rates are for 10 Pa of the vapour in 100 Pa of N2, and are forward ones alone, so less is lost where the products rejoin. Surfaces, chains and routes of several steps aren't counted, and can be far faster. Against 5 measured rates of silanes' and aluminium alkyls' eliminations at high pressure, the rates were off by a mean factor of 18.1 in ωB97M-V, 19.8 in PBE0-D3(BJ) and 86.0 in r²SCAN-D4. As free-energy barriers, in ωB97M-V, 8 differences between them of over 0.2 eV (0.68 on average) were 29% off, and 100% had the right sign. So ωB97M-V missed our pass mark (tenfold, with differences under 50% off and 85% right in sign). No transition metal's rate was checked, nor the slowing at low pressure. These rates aren't in the simulation.", "ZrCl4": {"fastest_at_400_°C": "ZrCl4 → ZrCl3 + Cl", "log10 of a ceiling on the calculated channels' forward rate per second at 200, 300 and 400 °C": {"ωB97M-V": [-35.0, -26.0, -19.9], "PBE0-D3(BJ)": [-35.0, -26.1, -19.9], "r²SCAN-D4": [-35.9, -26.8, -20.5], "ωB97M(2)": [-35.0, -26.0, -19.9], "CCSD(T)": [-34.6, -25.7, -19.7]}}, "SiCl4": {"fastest_at_400_°C": "SiCl4 → SiCl3 + Cl", "log10 of a ceiling on the calculated channels' forward rate per second at 200, 300 and 400 °C": {"ωB97M-V": [-33.7, -25.2, -19.3], "PBE0-D3(BJ)": [-31.8, -23.6, -18.0], "r²SCAN-D4": [-31.6, -23.5, -17.9], "ωB97M(2)": [-33.3, -24.9, -19.1], "CCSD(T)": [-32.7, -24.4, -18.6]}}, "H2": {"fastest_at_400_°C": "H2 → 2 H", "log10 of a ceiling on the calculated channels' forward rate per second at 200, 300 and 400 °C": {"ωB97M-V": [-39.8, -31.6, -25.8], "PBE0-D3(BJ)": [-38.0, -30.1, -24.5], "r²SCAN-D4": [-39.4, -31.3, -25.6], "ωB97M(2)": [-39.8, -31.6, -25.8], "CCSD(T)": [-40.2, -31.9, -26.1]}}}}, "simulated_growth": {"about": "Simulated every 25 °C. Growth is the metal's atoms a nm² in the last cycle, and counts from 0.15. It's unlimited, as in chemical vapour deposition, if it's over 30 or if a dose of the precursor by itself still deposits over a quarter as much after 200 to 1,900 s of it, on the shared steps, which lack any traps or routes that this cycle's add. That deposit may then still be changing, by tenfold or more. What one reactant deposits otherwise is named at about that share, and etching is a net loss of the metal. Such rates assume an endless supply of gas. Self-limited growth needn't be saturated, since the cycle may clear the residues that stop a reactant by itself. A window is where growth is self-limited, the metal's share of the deposit is within 9 at.% of the film's, the precursor doesn't go on depositing with its residues, and no foreign solid is named. One is named only if it's favoured at the end of every dose (in unlimited growth, of the precursor's), among the elements and the incomplete set of compounds, nearly all binary, that were calculated. The face also has to hold over one atom a nm² of each of its foreign elements, even if only in whole ligands, so a solid may be favoured within a window too. Of several, the one that gains most for each of its atoms is named, though another may be more stable. All four functionals put every checked deposition from a halide, a carbonyl or RuO4 too far uphill, by about half of its enthalpy's mean size, so a lack of growth, or etching, may be false even where they agree.", "rev-vdW-DF2": {"outcomes": {"50 to 150 °C": "no growth of ZrSi2", "175 to 200 °C": "no growth of ZrSi2, with solid ZrCl3 favoured", "225 to 425 °C": "no growth of ZrSi2", "450 to 525 °C": "self-limited growth", "550 to 575 °C": "no growth of ZrSi2", "600 °C": "etching", "625 to 650 °C": "etching; a dose converts or removes nearly all of the main solid within reach, so the amounts may depend on that assumed depth"}, "°C": [100, 150, 200, 250, 300, 350, 400], "Zr in a cycle": [0, 0, 0, 0, 0, 0, 0.049], "Si in a cycle": [0, 0, 0, 0, 0, 0.0083, 0.097], "Zr from the precursor alone": [0, 0, 0, 0.028, 0, 0, 0], "still_changing_in_the_last_cycle": "300 °C", "at_400_°C_where_the_cycles_give_no_growth": {"left_on_each_nm2": {"Si*": 6.6, "Cl*": 2.6}, "most_limiting_step": "Cl* + H* → HCl*, in the dose and purge of H2. Its barrier on the bare face is 2.05 eV. Made ten times faster both ways, it raises the growth a few cycles later from 0.049 to 0.096, the most of 7 tried that pile up no residue. Over the last 20 of 200 more cycles the mean growth is 0.096 with that haste, and 0.049 without."}}, "r²SCAN+rVV10": {"outcomes": {"50 to 475 °C": "no growth of ZrSi2", "500 to 600 °C": "self-limited growth", "625 to 650 °C": "no growth of ZrSi2"}, "°C": [100, 150, 200, 250, 300, 350, 400], "Zr in a cycle": [0, 0, 0, 0, 0, 0, 0.011], "Si in a cycle": [0, 0, 0, 0, 0, 0.016, 0.021], "Zr from the precursor alone": [0, 0, 0, 0, 0.025, 0, 0], "at_400_°C_where_the_cycles_give_no_growth": {"left_on_each_nm2": {"Si*": 6.6, "Cl*": 3.2}, "most_limiting_step": "Cl* + H* → HCl*, in the dose and purge of H2. Its barrier on the bare face is 2.24 eV. Made ten times faster both ways, it raises the growth a few cycles later from 0.011 to 0.038, the most of 8 tried that pile up no residue. Over the last 20 of 200 more cycles the mean growth is 0.031 with that haste, and 0.011 without."}}, "optB88-vdW": {"outcomes": {"50 °C": "no growth of ZrSi2", "75 to 250 °C": "no growth of ZrSi2, with solid ZrCl3 favoured", "275 to 425 °C": "no growth of ZrSi2", "450 to 475 °C": "self-limited growth", "500 to 550 °C": "no growth of ZrSi2", "575 to 600 °C": "etching", "625 to 650 °C": "etching; a dose converts or removes nearly all of the main solid within reach, so the amounts may depend on that assumed depth"}, "°C": [100, 150, 200, 250, 300, 350, 400], "Zr in a cycle": [0, 0, 0, 0, 0, 0, 0.05], "Si in a cycle": [0, 0, 0, 0, 0, 0, 0.099], "Zr from the precursor alone": [0, 0, 0, 0.025, 0.02, 0, 0], "at_400_°C_where_the_cycles_give_no_growth": {"left_on_each_nm2": {"Si*": 6.7, "Cl*": 2.6}, "most_limiting_step": "Cl* + H* → HCl*, in the dose and purge of H2. Its barrier on the bare face is 2.03 eV. Made ten times faster both ways, it raises the growth a few cycles later from 0.05 to 0.09, the most of 6 tried that pile up no residue. Over the last 20 of 200 more cycles the mean growth is 0.089 with that haste, and 0.05 without."}}, "RPBE": {"outcomes": {"50 to 600 °C": "no growth of ZrSi2", "625 to 650 °C": "etching"}, "°C": [100, 150, 200, 250, 300, 350, 400], "Zr in a cycle": [0, 0, 0, 0, 0, 0, 0], "Si in a cycle": [0, 0, 0, 0, 0, 0, 0], "Zr from the precursor alone": [0, 0, 0, 0, 0, 0, 0], "at_400_°C_where_the_cycles_give_no_growth": {"left_on_each_nm2": {"Si*": 6.5}, "most_limiting_step": "SiCl2* → SiCl2(g), in the dose and purge of ZrCl4. Its barrier on the bare face is 1.68 eV. Made ten times faster both ways, it raises the growth a few cycles later from 0.00071 to 0.0025, the most of 10 tried that pile up no residue. Over the last 20 of 200 more cycles the mean growth is 0.0017 with that haste, and 0.00065 without."}}, "rev-vdW-DF2, if every adsorbate crowds every other": {"50 to 550 °C": "no growth of ZrSi2", "575 to 625 °C": "etching", "650 °C": "etching; a dose converts or removes nearly all of the main solid within reach, so the amounts may depend on that assumed depth"}, "rev-vdW-DF2, if a metal atom can join or leave the film with one halogen, as at a kink": {"50 to 150 °C": "no growth of ZrSi2", "175 °C": "no growth of ZrSi2, with solid ZrCl3 favoured", "200 to 425 °C": "no growth of ZrSi2", "450 to 525 °C": "self-limited growth", "550 to 575 °C": "no growth of ZrSi2", "600 °C": "etching", "625 to 650 °C": "etching; a dose converts or removes nearly all of the main solid within reach, so the amounts may depend on that assumed depth"}}, "one_simulated_cycle": {"about": "Cycle 4 of rev-vdW-DF2's simulation at 450 °C, on each nm². Only the largest amounts are given.", "doses": [{"dose": "ZrCl4", "gases_given_off_less_taken_up": {"ZrCl4(g)": -0.35, "SiCl2(g)": 0.0092}, "left_after_its_purge": {"Si*": 6.6, "Cl*": 2.4}, "change_in_solids": {"ZrSi(s)": 0.65, "ZrSi2(s)": -0.31}}, {"dose": "SiCl4", "gases_given_off_less_taken_up": {"SiCl4(g)": -0.45, "ZrCl4(g)": 0.18, "SiCl2(g)": 0.09}, "left_after_its_purge": {"Si*": 6.6, "Cl*": 3.3}, "change_in_solids": {"ZrSi(s)": -0.65, "ZrSi2(s)": 0.49}}, {"dose": "H2", "gases_given_off_less_taken_up": {"HCl(g)": 2.3, "H2(g)": -1.1}, "left_after_its_purge": {"Si*": 6.6, "Cl*": 0.98}, "change_in_solids": {}}]}, "simulated_window_up_to_400_°C": {"rev-vdW-DF2": "none", "r²SCAN+rVV10": "none", "optB88-vdW": "none", "RPBE": "none", "agreement": "No functional has one.", "rev-vdW-DF2, if every adsorbate crowds every other": "none", "rev-vdW-DF2, if a metal atom can join or leave the film with one halogen, as at a kink": "none"}}